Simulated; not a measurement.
{"formula": "NaInSe2", "space_group": "R-3m", "property": "the gap and the moments in a hybrid functional", "method": {"name": "a hybrid functional, starting from the crystal as relaxed in r²SCAN", "program": "dft", "settings": {"hybrid": "PBE0"}, "run_in": "PBE0", "as_run": ["The DFT code calculated the crystal as relaxed in r²SCAN, with no atom moved, in PBE0, which has 25% exact exchange at every range, with the rest of exchange and correlation from PBE."], "in_general": "Bands and any moments are made self-consistent in the hybrid from the ground state's magnetic order, with atoms held and without spin–orbit coupling. The less a crystal screens, the more exact exchange it needs. In our tests against 125 nonmagnetic solids' measured gaps, HSE06 was mostly nearer where PBE0 gave under 5 eV, which averaged 0.5 too wide. PBE0 was nearer above. Beyond 6.5 eV both fell short. The DFT code gives the levels and the moments, and our own scripts find the band edges among them."}, "notes": ["The DFT code calculated the crystal as relaxed in r²SCAN, with no atom moved, in PBE0, which has 25% exact exchange at every range, with the rest of exchange and correlation from PBE."], "values": {"band_gap_by_PBE0_in_eV": 2.5}, "structure": {"cell": {"a": 3.997, "c": 20.88}, "sites": [["Na", "3a", 0, 0, 0], ["In", "3b", 0, 0, 0.5], ["Se", "6c", 0, 0, 0.2406]], "relaxed_in": "r²SCAN", "starting_structure": "a measured one from the Crystallography Open Database"}, "notes_on_the_results": {"notes": ["Band gap (PBE0): 2.50 eV, indirect, from a point near k = (0, 0.13, 1.04) to the zone-boundary point k = (0, 0.5, 1). The least direct gap is 2.74 eV, at Γ. r²SCAN's own gap is 1.49 eV, and its least direct gap is 1.74 eV. Here k is in the reciprocal axes of the conventional cell."]}, "run_times": {"this_calculation": ["PBE0 single point with band energies (4 atoms, 196 k-points, bands at 3 k-points): 21 s on 16 vCPUs (AMD EPYC)."]}}